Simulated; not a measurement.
{"material": "amorphous As₄₈Si₈Se₂₆Te₁₈", "nominal_atomic_percent": {"As": 48.0, "Se": 26.0, "Si": 8.0, "Te": 18.0}, "how_its_cells_were_made": "A learned potential (a NEP) cooled 6 melts of about 100 atoms (starting temperature 1200 K) at 0.7 K/ps, under 0.3 GPa, and another, PET-MAD, annealed them. VASP, in r²SCAN+rVV10 without spin, then relaxed each glass's atoms and volume at 0 K. The melts were cooled under a load, which was chosen to bring six trial glasses near their measured densities. So fast a quench leaves more disorder than a real glass has, and the composition may really crystallise or unmix.", "cell": "Number 2 of 6. One cell's values scatter about the glass's.", "atoms_in_the_cell": {"As": 48, "Se": 26, "Si": 8, "Te": 18}, "structure": {"method": "A learned potential's quench, last relaxed in r²SCAN+rVV10 by our DFT code.", "cubic_cell_side_angstrom": 14.446, "positions_angstrom": {"As": [[6.02, 10.45, 12.42], [9.07, 12.07, 3.53], [9.75, 14.01, 14.35], [2.07, 3.2, 8.97], [5.37, 7.26, 4.84], [1.71, 10.07, 10.73], [14.22, 4.23, 8.89], [14.15, 6.04, 10.69], [10.15, 11.46, 7.24], [7.44, 13.65, 10.39], [5.95, 10.36, 1.49], [1.61, 12.3, 11.86], [6.16, 7.08, 9.86], [1.59, 3.38, 1.39], [6.02, 4.02, 12.31], [13.17, 4.43, 2.06], [1.58, 0.36, 2.53], [13.13, 6.84, 6.52], [9.09, 14.23, 4.8], [12.25, 7.29, 9.71], [2.41, 13.66, 5.0], [11.01, 5.92, 13.55], [4.94, 2.89, 5.86], [4.55, 11.51, 14.16], [6.02, 7.28, 13.56], [0.02, 13.32, 5.67], [9.92, 13.23, 10.5], [13.42, 2.93, 4.07], [8.54, 13.33, 7.05], [0.8, 7.47, 0.97], [13.55, 12.21, 11.44], [4.83, 6.14, 11.7], [4.63, 13.38, 6.23], [11.51, 14.13, 5.22], [2.96, 8.43, 1.75], [14.25, 9.53, 1.83], [7.25, 5.18, 14.14], [12.36, 0.88, 3.11], [14.05, 13.55, 3.22], [6.71, 11.75, 8.93], [8.98, 5.11, 12.36], [1.41, 2.52, 3.74], [8.92, 10.34, 5.38], [5.44, 5.14, 8.41], [10.9, 5.44, 2.26], [9.28, 11.84, 13.23], [6.61, 1.7, 7.17], [7.08, 12.7, 12.62]], "Se": [[13.82, 9.82, 11.34], [6.81, 4.08, 4.9], [11.6, 1.49, 6.79], [13.49, 8.63, 8.14], [0.59, 5.4, 6.97], [10.76, 8.84, 4.87], [5.5, 9.26, 6.18], [2.69, 8.6, 12.4], [2.73, 10.98, 7.56], [8.49, 6.94, 10.86], [10.41, 5.05, 4.6], [3.65, 1.26, 11.99], [4.82, 0.31, 8.17], [11.55, 5.76, 7.96], [8.47, 6.83, 7.03], [4.95, 10.88, 10.3], [0.91, 11.12, 0.32], [2.44, 13.47, 9.94], [14.23, 1.28, 11.22], [10.43, 0.48, 12.22], [1.99, 8.22, 5.48], [13.98, 10.97, 5.62], [3.39, 7.39, 8.85], [2.78, 11.6, 3.85], [1.04, 1.4, 7.66], [13.39, 12.87, 9.08]], "Si": [[6.53, 5.85, 6.37], [0.49, 0.06, 9.42], [1.82, 2.39, 11.2], [1.74, 10.47, 5.56], [3.49, 8.82, 7.17], [4.04, 3.15, 13.28], [9.31, 7.05, 4.93], [2.8, 9.87, 14.3]], "Te": [[8.29, 2.06, 2.34], [0.28, 1.33, 0.4], [1.91, 4.41, 12.7], [10.34, 3.2, 0.89], [8.29, 9.98, 0.39], [0.17, 6.3, 3.24], [7.29, 0.52, 0.24], [4.12, 2.6, 1.3], [9.79, 0.74, 8.48], [11.2, 8.48, 13.0], [7.45, 7.51, 3.27], [4.31, 6.37, 0.91], [11.75, 9.3, 1.13], [12.34, 4.47, 11.77], [5.32, 0.78, 4.31], [7.36, 3.4, 8.99], [8.86, 10.2, 9.21], [6.45, 12.13, 3.37]]}}, "density": {"method": "The volume that VASP's r²SCAN+rVV10 gave after the learned potential's quench.", "known_error": "It was about 4% under the measured density in 32 chalcogenide glasses and films.", "g_per_cm3": 4.5}, "thermal_conductivity": {"method": "Calculated by the harmonic theory of Allen and Feldman, in r²SCAN+rVV10 without spin, by our plane-wave PAW DFT code. That relaxed the cell's atoms again at its volume, to 0.003 eV/Å, and found its force constants by perturbation theory, at 300 eV and Γ. They were interpolated to 4×4×4 wavevectors. The long-ranged forces of the Born charges are left out in this cell, where the filled and empty levels at that k-point, which may be a defect's, lie within 0.5 eV, and the levels there are smeared by 0.05 eV. A mode's diffusivity sums its couplings to the others by the heat flux, and we gave that sum's delta function a Gaussian's standard deviation of 0.42 meV, which is four spacings of the lower half of the modes. The modes have Bose–Einstein statistics, and the structure is frozen at every temperature. Anharmonicity, the long free paths of sound waves, any electrons' heat and a film's interfaces are left out.", "known_error": "It usually reads low, and it failed its check on changes. For about 35 chalcogenide glasses and films at room temperature, it gave a median of about 0.75 of the measured value, and 0.6 to 1.15 for eight in ten. Most bulk selenides read about 0.7, as did Ge₂Sb₂Te₅, the best-measured film, while one laboratory's films and two Te-rich glasses mostly read high. It followed the changes among bulk Ge–Ga–Se glasses, but among like tellurides it did worse than assuming none. Other temperatures are unchecked, and many such glasses soften or crystallise below 600 K.", "at_300_k_w_per_m_k": 0.117, "along_x_y_and_z_at_300_k_w_per_m_k": [0.115, 0.129, 0.108], "by_temperature_w_per_m_k": {"100 K": 0.109, "150 K": 0.114, "200 K": 0.116, "250 K": 0.117, "300 K": 0.117, "400 K": 0.118, "500 K": 0.118, "600 K": 0.118}}, "run_times": ["r²SCAN+rVV10 relaxation, perturbation theory and Allen–Feldman sums in our DFT code (100 atoms): 922 s on 16 vCPUs (AMD EPYC)."]}